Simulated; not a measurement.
{"formula": "Sc2O3", "space_group": "C2/m", "property": "electronic permittivity and Born charges", "method": {"name": "HSE06 perturbation theory, with the ions held, on the structure from r²SCAN", "program": "dft", "known_error": "In our tests of HSE06 on 19 crystals without moments, the electronic permittivity was typically 2% from the measured one, and at worst 35% too low."}, "notes": ["The indices and the reflectance, at normal incidence, hold well below the gap and above the vibrations, and the polarisability is by Clausius and Mossotti's relation. A single permittivity is a mean over directions, and the single index and the reflectance follow from the mean electronic permittivity. The principal indices are listed lowest first, and the birefringence is their spread.", "Tensors have x along a and y in the plane of a and b, and a Born tensor is that of the atom at its site's listed position, with a row for each direction of the field. An element's sites are numbered in the structure's order.", "The structure's stability wasn't tested in HSE06.", "The remaining notes are on the crystal's structure and ground state.", "The gap in r²SCAN is typically 20 to 30% too narrow, by our tests."], "caution": "The crystal's structure or ground state is in some doubt; see the notes after the results.", "structure": {"cell": {"a": 13.245, "b": 3.192, "c": 7.995, "beta": 100.6}, "sites": [["Sc", "4i", 0.1358, 0, 0.4866], ["Sc", "4i", 0.1918, 0, 0.1366], ["Sc", "4i", 0.4689, 0, 0.184], ["O", "2a", 0, 0, 0], ["O", "4i", 0.033, 0, 0.6586], ["O", "4i", 0.2908, 0, 0.3786], ["O", "4i", 0.3263, 0, 0.0349], ["O", "4i", 0.3741, 0, 0.7206]], "relaxed_in": "r²SCAN", "starting_structure": "a calculated one from the Open Quantum Materials Database"}, "values": {"electronic_permittivity": 4.24, "refractive_index": 2.06, "principal_refractive_indices": [2.031, 2.074, 2.075], "birefringence": 0.044, "reflectance_below_the_gap": 0.12, "electronic_polarisability_Å3_per_formula_unit": 6.87, "electronic_permittivity_tensor": [[4.13, 0, 0.02], [0, 4.31, 0], [0.02, 0, 4.3]], "born_charges_e": [{"site": "Sc1", "mean": 3.73, "tensor": [[3.67, 0, -0.02], [0, 3.82, 0], [-0.04, 0, 3.7]]}, {"site": "Sc2", "mean": 3.71, "tensor": [[3.52, 0, -0.19], [0, 3.59, 0], [-0.2, 0, 4.03]]}, {"site": "Sc3", "mean": 3.79, "tensor": [[3.64, 0, 0.29], [0, 4.04, 0], [0.33, 0, 3.68]]}, {"site": "O1", "mean": -2.52, "tensor": [[-2.2, 0, 0.11], [0, -2.8, 0], [0.13, 0, -2.55]]}, {"site": "O2", "mean": -2.51, "tensor": [[-2.36, 0, 0.46], [0, -2.61, 0], [0.39, 0, -2.56]]}, {"site": "O3", "mean": -2.48, "tensor": [[-2.27, 0, -0.48], [0, -2.51, 0], [-0.49, 0, -2.66]]}, {"site": "O4", "mean": -2.49, "tensor": [[-2.74, 0, -0.09], [0, -2.27, 0], [-0.06, 0, -2.46]]}, {"site": "O5", "mean": -2.5, "tensor": [[-2.35, 0, -0.04], [0, -2.66, 0], [0.01, 0, -2.47]]}]}, "measured": ["Measured on Sc2O3 (Ia-3): electronic permittivity 4 (square of refractive index).", "Measured on Sc2O3 (Ia-3): electronic permittivity 3.96 (square of refractive index).", "Measured on Sc2O3 (Ia-3): electronic permittivity 4 (from n squared).", "Measured on Sc2O3 (Ia-3): refractive index 1.9943 (single crystal, at 589.3 nm, small-prism refractometry).", "Measured on Sc2O3 (Ia-3): refractive index 1.88 (at 550 nm).", "Measured on Sc2O3 (cubic, Ia-3): refractive index 1.9943 (at 589 nm)."], "ground_state": {"method": "r²SCAN", "program": "dft", "energy_above_hull_meV_per_atom": 66, "magnetic_order": "none"}, "notes_on_the_results": {"notes": ["The remaining notes are on the crystal's structure and ground state.", "The crystal lies 66 meV per atom above another structure of this formula, a measured one (COD 4501808) in space group Ia-3."]}, "run_times": {"this_property": ["HSE06 single point (15 atoms, 25 k-points): 15 s on 16 vCPUs (AMD EPYC).", "HSE06 DFPT permittivity and Born charges with their ground state (15 atoms, 25 k-points): 7.0 min on 16 vCPUs (Intel Xeon).", "Together these used 1.9 vCPU-hours."]}}